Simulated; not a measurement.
{"fragment": "F", "formula": "F", "face": "HfN(100)", "about": "Part of a network of reactions for the thermal atomic layer deposition of HfN on itself. The slab was cut from the crystal at rev-vdW-DF2's lattice (a = 4.529 Å), and is 6.9 Å thick, with its lowest 50% of atoms held and Hf and N outermost. In rev-vdW-DF2 it had the lowest surface energy of 6 endings with the film's own formula, of 6 low-index faces that aren't polar, each in its smallest cell. In rev-vdW-DF2's tests of this slab with Cl, CO and an adatom, a finer k-mesh than the energies' moved an energy of adsorption by up to 0.02 eV (1.1%), a wider cell (where the site was the same) by 0.01 eV (0.6%), and more held layers by 0.07 eV (3.0%), where the percentages are of those energies' mean size. Its low work function can bring the program's warning of density in the vacuum, but 7.5 Å more vacuum moved the energies of NH₃, NH₂ and Br by at most 0.001 eV (0.1% of their binding). Vibrations are taken on a rigid slab, so by the reduced mass the stretch of a bond to one of its N, other than H's, can be a quarter or more too low.", "method": "Plane-wave PAW DFT. rev-vdW-DF2 made the structures and vibrations, from starts that learned potentials proposed, and r²SCAN+rVV10, optB88-vdW and RPBE are single points on those structures. optB88-vdW is close kin to rev-vdW-DF2, so their agreement shows little, and RPBE has no dispersion, so it binds large fragments too weakly. A star marks what is adsorbed. Each fragment is alone in its cell on a clean face, where a film that grows is crowded and rough. Energies are electronic, with no zero-point energy unless they say so. The slab is Hf40N40, with its lowest 40 atoms held, in a cell of 1.03 nm² by 22.5 Å, with a dipole correction. Its k-mesh is 2×2 shifted for structures and 3×3 for energies, which are extrapolated from a Gaussian smearing of 0.2 eV. Each energy had a search for lower electronic states. rev-vdW-DF2's also tested for a magnet, and the other methods have spin only where it found one. Free molecules and solids were relaxed in rev-vdW-DF2 too, in cells and meshes of their own, and each method has one cutoff for them and the slab. Atoms count as bonded within 1.22 times the sum of their covalent radii plus 0.1 Å, and hollows of different stacking aren't told apart. Wavenumbers are with the slab held still, so by the reduced mass the stretch of a bond to one of its atoms is too low, by up to about half where that atom is much the lighter.", "search": "The learned potential PET-MAD relaxed 32 starts, which were made by docking it at random sites. Another learned potential relaxed 48 more starts. DFT relaxed 2 of the proposed structures.", "known_errors": ["Against 9 binding energies of H, O and small molecules on Ru, Rh and Ir, derived from measurements, the mean absolute error was 0.33 eV (29% of the mean size) in rev-vdW-DF2, 0.49 (43%) in r²SCAN+rVV10, 0.33 (29%) in optB88-vdW and 0.29 (25%) in RPBE. In rev-vdW-DF2, all of them were too strong. RPBE's error is mostly that of NH₃ and two alkanes, which it binds too weakly or not at all. In rev-vdW-DF2, 7 differences between them of over 0.2 eV (0.61 on average) were 25% off, and 100% had the right sign. So rev-vdW-DF2 missed our pass mark (0.2 eV and 25%, with differences under 50% off and 85% right in sign). Trends between faces are barely tested. No measured case had a halogen, a precursor or a large ligand, or was on Mo or a compound.", "A random 75 early fragments were searched again, about three times as hard and from another seed. In rev-vdW-DF2 that found a state over 0.1 eV lower (3% of a mean formation energy) in 6 of them, by at most 0.8 eV. The larger ones among them had had about 50 to 65 starts on PET-MAD, where later ones have 112."], "adsorption_energy_eV": {"reaction": "F(g) → F*", "unpaired_electrons_in_the_gas": 1, "rev-vdW-DF2": -6.32, "r²SCAN+rVV10": -6.39, "optB88-vdW": -6.38, "RPBE": -5.99, "range": "0.40 eV, 6% of their mean size (0.07 eV without RPBE)", "signs": "agree"}, "formation_energy_eV": {"reaction": "HF(g) → F* + 0.5 H2(g)", "rev-vdW-DF2": -2.43, "r²SCAN+rVV10": -2.72, "optB88-vdW": -2.59, "RPBE": -2.31, "range": "0.41 eV, 16% of their mean size (0.29 eV without RPBE)", "signs": "agree"}, "desorption": {"about": "Whole, by detailed balance with an ideal gas, assuming that every collision sticks with no barrier, on 15 sites a nm². It may react sooner. The adsorbate's atoms vibrate harmonically on a rigid slab, with imaginary modes and those under 50 cm⁻¹ raised to that, which understates the entropy of what is loosely bound.", "°C": [200, 300, 400], "rev-vdW-DF2_zero_point_change_on_adsorbing_eV": 0.05, "free_energy_of_adsorption_at_10_Pa_eV": {"rev-vdW-DF2": [-5.32, -5.11, -4.9], "r²SCAN+rVV10": [-5.39, -5.18, -4.98], "optB88-vdW": [-5.38, -5.17, -4.96], "RPBE": [-4.98, -4.77, -4.57]}, "log10_rate_constant_per_s": {"rev-vdW-DF2": [-52.4, -40.7, -32.5], "r²SCAN+rVV10": [-53.1, -41.3, -33.1], "optB88-vdW": [-53.0, -41.2, -33.0], "RPBE": [-48.8, -37.8, -30.0], "range": [4.3, 3.5, 3.1], "range_without_RPBE": [0.7, 0.6, 0.6]}}, "in_rev-vdW-DF2": {"bonded": "F to 1 Hf", "bonds_to_the_slab_Å": {"F1–Hf(s)": [1.96]}, "bader_charge_e": -0.74, "work_function_eV": {"clean": 2.87, "with_it": 3.3}, "d_band_centre_of_the_bonded_atoms_when_clean_eV": 1.44, "largest_move_of_a_slab_atom_Å": 0.27, "wavenumbers_cm-1": "123 124 518", "structure_Å": "F1 0.00 0.00 2.09; Hf(s) 0.00 0.00 0.13"}, "run_times": ["a search for a fragment's poses with the learned potential PET-MAD (81 atoms): 38 s on 16 vCPUs (AMD EPYC).", "relaxations with a learned potential, and not DFT (81 atoms): 3 s on one shared H100.", "rev-vdW-DF2 relaxation of a slab, 3 runs (80 to 81 atoms): 41 to 193 s each on 16 vCPUs (AMD EPYC, Intel Xeon).", "rev-vdW-DF2 single point on a slab, with a search for lower electronic states, 3 runs (80 to 81 atoms): 29 to 457 s each on 16 vCPUs (AMD EPYC).", "r²SCAN+rVV10 single point on a slab, with a search for lower electronic states, 2 runs (80 to 81 atoms): 399 to 491 s each on 16 vCPUs (Intel Xeon).", "optB88-vdW single point on a slab, with a search for lower electronic states, 2 runs (80 to 81 atoms): 54 to 164 s each on 16 vCPUs (AMD EPYC, Intel Xeon).", "RPBE single point on a slab, with a search for lower electronic states, 2 runs (80 to 81 atoms): 51 to 65 s each on 16 vCPUs (AMD EPYC, Intel Xeon).", "rev-vdW-DF2 force constants of an adsorbate by finite differences in the DFT code (81 atoms): 135 s on 16 vCPUs (AMD EPYC)."]}